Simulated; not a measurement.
{"formula": "Ag3Zn2F7", "space_group": "I4/mmm", "property": "phonon spectrum", "method": {"name": "harmonic phonons by finite displacements in r²SCAN", "program": "Our DFT code for the forces and phonopy 4.13 for the interpolation, with our own scripts for the force constants and sums", "known_error": "In our tests of r²SCAN, 11 of 136 crystals with a measured structure had an imaginary mode, and in 7 crystals whose lowest mode was at 20i to 73i cm⁻¹, VASP's lay within 9 cm⁻¹ of it."}, "notes": ["The force constants are from frozen waves at 10 distinct wavevectors, on a superlattice that is at least 11 Å across.", "The LO–TO splitting is from Born charges and ε∞ found by perturbation theory in our DFT code with r²SCAN.", "The optical frequencies at Γ are without the shift of the longitudinal modes.", "The zone's boundary is listed only where a wave doubles the cell.", "The dispersion's lines are in the reciprocal axes of the conventional cell, and run from Γ up to the wave that doubles the primitive cell. At ζ = 0 the longitudinal modes have their shift for that direction.", "A negative frequency is an imaginary one.", "Wavevectors q are in the reciprocal axes of the conventional cell.", "The remaining notes are on the crystal's structure and ground state.", "r²SCAN puts Cu's and Ag's filled d levels too high, so such a compound's gap is typically 1 to 2 eV too narrow, and can close."], "caution": "Some of these results are doubtful; see the notes after them.", "structure": {"cell": {"a": 3.99, "c": 19.925}, "sites": [["Ag", "2a", 0, 0, 0], ["Ag", "4e", 0, 0, 0.1856], ["Zn", "4e", 0, 0, 0.3991], ["F", "2b", 0, 0, 0.5], ["F", "4e", 0, 0, 0.2995], ["F", "8g", 0, 0.5, 0.0972]], "relaxed_in": "r²SCAN", "starting_structure": "a calculated one from the Alexandria database"}, "values": {"has_imaginary_modes": true, "most_imaginary_frequency_cm-1": -119, "most_imaginary_at": "q = (1/2, 1/2, 1/2)", "highest_frequency_cm-1": 554, "optical_frequencies_at_gamma_cm-1": [27, 27, 31, 31, 38, 38, 75, 75, 79, 82, 82, 86, 86, 109, 111, 111, 117, 119, 134, 147, 147, 162, 162, 168, 198, 279, 432, 433, 466, 472, 472, 474, 474], "highest_longitudinal_frequency_at_gamma_cm-1": 511, "frequencies_at_zone_boundary_cm-1": {"q = (1/2, 1/2, 0)": [-119, -117, -109, -108, -60, -27, 30, 42, 47, 50, 52, 55, 57, 82, 92, 114, 134, 152, 168, 181, 201, 214, 217, 236, 249, 249, 250, 259, 259, 335, 347, 347, 386, 429, 534, 554], "q = (1/2, 0, 1/2)": [-102, -18, 31, 37, 38, 44, 46, 51, 53, 61, 72, 74, 91, 93, 96, 120, 122, 122, 129, 145, 145, 149, 169, 195, 208, 216, 234, 264, 292, 342, 388, 432, 469, 470, 489, 515], "q = (0, 0, 1)": [14, 14, 20, 20, 36, 36, 47, 47, 64, 64, 67, 75, 82, 82, 83, 83, 92, 117, 120, 121, 121, 127, 142, 142, 163, 163, 190, 273, 279, 421, 472, 472, 474, 474, 474, 491]}, "dispersion_cm-1": {"(ζ, 0, 0)": {"ζ = 0": [0, 0, 0, 26, 31, 31, 32, 38, 75, 75, 78, 79, 82, 82, 86, 92, 109, 111, 117, 119, 121, 134, 147, 147, 162, 168, 198, 260, 279, 432, 433, 466, 472, 472, 474, 511], "ζ = 1/2": [-102, -24, 31, 37, 37, 44, 47, 51, 57, 61, 72, 73, 88, 96, 96, 119, 120, 124, 128, 145, 147, 148, 169, 194, 208, 216, 234, 263, 293, 341, 388, 432, 469, 470, 489, 515], "ζ = 1": [14, 14, 20, 20, 36, 36, 47, 47, 64, 64, 67, 75, 82, 82, 83, 83, 92, 117, 120, 121, 121, 127, 142, 142, 163, 163, 190, 273, 279, 421, 472, 472, 474, 474, 474, 491]}, "(ζ, ζ, 0)": {"ζ = 0": [0, 0, 0, 26, 31, 31, 32, 38, 75, 75, 78, 79, 82, 82, 86, 92, 109, 111, 117, 119, 121, 134, 147, 147, 162, 168, 198, 260, 279, 432, 433, 466, 472, 472, 474, 511], "ζ = 1/4": [-73, -58, -47, -34, 12, 37, 42, 46, 46, 49, 53, 54, 59, 72, 85, 100, 119, 137, 159, 171, 174, 174, 188, 190, 193, 213, 221, 241, 271, 368, 405, 420, 422, 434, 526, 539], "ζ = 1/2": [-119, -117, -109, -108, -60, -27, 30, 42, 47, 50, 52, 55, 57, 82, 92, 114, 134, 152, 168, 181, 201, 214, 217, 236, 249, 249, 250, 259, 259, 335, 347, 347, 386, 429, 534, 554]}, "(0, 0, ζ)": {"ζ = 0": [0, 0, 0, 26, 26, 31, 31, 38, 38, 75, 75, 82, 82, 84, 86, 86, 109, 111, 111, 117, 119, 147, 147, 150, 162, 162, 168, 272, 279, 433, 458, 472, 472, 474, 474, 498], "ζ = 1/2": [9, 9, 23, 23, 35, 35, 38, 40, 40, 72, 72, 80, 80, 81, 85, 85, 105, 116, 116, 117, 119, 133, 144, 144, 163, 163, 182, 273, 279, 426, 466, 472, 472, 474, 474, 496], "ζ = 1": [14, 14, 20, 20, 36, 36, 47, 47, 64, 64, 67, 75, 82, 82, 83, 83, 92, 117, 120, 121, 121, 127, 142, 142, 163, 163, 190, 273, 279, 421, 472, 472, 474, 474, 474, 491]}}, "density_of_states": {"bin_width_cm-1": 40, "percent_of_modes": [8, 20, 10, 10, 10, 8, 5, 1, 2, 4, 5, 3, 2, 3], "percent_imaginary": 8.6}, "mean_frequency_cm-1": null, "zero_point_energy_meV_per_atom": null, "vibrational_entropy_J_per_K_mol_atoms": null, "isochoric_heat_capacity_J_per_K_mol_atoms": null}, "ground_state": {"method": "r²SCAN", "program": "our DFT code", "energy_above_hull_meV_per_atom": 37, "magnetic_order": "none"}, "notes_on_the_results": {"notes": ["There are imaginary modes at 7 of the 10 wavevectors that were calculated. The lowest calculated mode is 119i cm⁻¹ at q = (1/2, 1/2, 1/2). It has 100% of its kinetic energy on F, and moves the atoms mostly perpendicular to c. F moves furthest. So the crystal would distort at 0 K, unless zero-point motion prevents it. Heat can make such a structure stable, which harmonic phonons can't show.", "The sums over the modes don't count as values, since they need every mode to be real. With every imaginary mode, which is 8.6% of all, taken as a real one of the same size, the sums over the zone give a mean frequency of 180 cm⁻¹, a zero-point energy of 33.5 meV per atom, and at 298 K an entropy of 38.9 and a heat capacity of 22.7 J/(K·mol of atoms). The lowest gap in the spectrum runs from 293 to 335 cm⁻¹."]}, "run_times": {"this_property": ["Our DFT code, r²SCAN single point (12 atoms, 256 k-points): 19 s on 4 vCPUs (Intel Xeon).", "Our DFT code, r²SCAN single point, 75 runs: from 13 s (12 atoms, 256 k-points) to 3.0 min (48 atoms, 64 k-points) on 16 vCPUs, summing to 78 min.", "Our DFT code, r²SCAN DFPT permittivity and Born charges with their ground state (12 atoms, 100 k-points, further k-points of its own for the field's response): 26 s on 16 vCPUs (Intel Xeon).", "phonopy, phonon spectrum and thermal properties from given force constants (12 atoms): 4 s on 4 vCPUs (AMD EPYC).", "phonopy, phonon density of states from given force constants (12 atoms): 3 s on 4 vCPUs (AMD EPYC).", "phonopy, phonon dispersion from given force constants (12 atoms): 3 s on 4 vCPUs (AMD EPYC).", "Together these used 21 vCPU-hours."]}}